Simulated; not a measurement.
{"formula": "Li2UNp2S6", "space_group": "C2/m", "property": "magnetic ordering temperature, exchange couplings and magnons", "method": {"name": "r²SCAN linear response, with a classical Monte Carlo", "program": "The DFT code and UppASD 6.0.2", "known_error": "Our tests had too few crystals with such spins to give its error."}, "notes": ["These values belong to the calculated collinear order, which may well not be the real one, and another order would have others.", "Because of the f moments of Np and U, none of the figures below is given as a value.", "The spins are turned slightly, with all the electrons free to relax, and the energy is mapped on E = −Σ J e·e over pairs of unit vectors, so a positive J favours parallel spins.", "The response is on a k-mesh of 168 points, with 232 empty bands and a smearing of 0.1 eV.", "The Curie–Weiss temperature is much rougher than an ordering temperature, and can have the wrong sign where couplings compete.", "The remaining notes are on the crystal's structure and ground state.", "A partly filled 5f shell has several states in r²SCAN, and a calculation can end in one that is up to 0.1 eV per atom above the lowest, with another gap and another ranking of the magnetic orders.", "The ground state's moments on uranium and neptunium are the spins alone, without the orbital moments that spin–orbit coupling brings. The real moments on uranium and neptunium, and their order, may be quite different, or they may vanish.", "r²SCAN puts the filled 5f levels of uranium and neptunium too high and the empty ones too low, so the real gap may be much wider than r²SCAN's.", "r²SCAN can choose the wrong magnetic order, or give one to a crystal that really has none."], "caution": "Some of these results are doubtful; see the notes after them.", "values": {"curie_temperature_K": null}, "structure": {"cell": {"a": 7.024, "b": 12.158, "c": 6.503, "beta": 110.22}, "sites": [["Li", "4g", 0, 0.1656, 0], ["U", "2c", 0, 0, 0.5], ["Np", "4h", 0, 0.3358, 0.5], ["S", "4i", 0.2376, 0, 0.2537], ["S", "8j", 0.2377, 0.1679, 0.7435]], "relaxed_in": "r²SCAN", "starting_structure": "a calculated one from the Alexandria database"}, "ground_state": {"method": "r²SCAN", "program": "dft", "energy_above_hull_meV_per_atom": 52, "magnetic_order": "ferromagnetic", "kind_of_order_is_decided_in_this_method": false}, "notes_on_the_results": {"notes": ["In this calculation it is an insulator, with a gap of 0.13 eV. That is judged on a k-mesh, between whose points so narrow a gap may close. Its spins are U 2.22 and Np 3.88 μB, with what they induce around them. Spin–orbit coupling is left out, and the functional describes the f moments of Np and U badly, so what follows may be far from the truth.", "The chief couplings in meV, each with the first atom's number of such neighbours: Np–Np +3.9 (1 at 3.99 Å), +4.5 (2 at 4.08 Å), −0.49 to −0.35 (6 at 7.02 Å); U–Np +11.3 (4 at 4.04 Å), +7.4 (2 at 4.08 Å), +0.12 (2 at 6.54 Å), +0.09 (2 at 6.54 Å), +0.8 (4 at 8.12 Å).", "All of one atom's couplings add up to: U +64.4, Np +43.7 meV. The model fades them out between 7 and 14 Å, and each sum is of the faded ones, though the chief couplings are given whole. Pairs that the crystal's symmetry relates have different couplings in this order, which no Heisenberg model on a rigid lattice would give. The couplings are therefore averaged for all but the magnons, and then add up to: U +64.4, Np +43.7 meV.", "In the model this order is stable against every small turn, so no spiral, canting or other order lies lower.", "In a classical Monte Carlo (UppASD) it orders at 116 K, against 200 K in mean field. In one direction its order has next to no stiffness, since its layers or chains are hardly coupled or since couplings cancel, and a lone layer or chain of such spins never quite orders. So the Monte Carlo's figure is only an estimate: the temperature at which the order spreads across the finite sample that was simulated, or across one of its layers. Whether and where the real crystal orders would depend on its anisotropy and on quantum fluctuations, which are left out. The Curie–Weiss temperature is +161 K for these classical spins.", "Magnons, by UppASD's linear spin-wave theory without anisotropy: their band is 74 meV wide, and the stiffness D of ħω = Dq² is 50 meV Å², the geometric mean of three principal values that run from 6.8 to 160. That is an exchange stiffness A of 0.77 pJ/m.", "With the same couplings, quantum spins that all had one S would have mean-field and Curie–Weiss temperatures (S + 1)/S times as large as these classical ones. But the model's moments differ in size, and if the real spins do too, no such factor holds.", "The remaining notes are on the crystal's structure and ground state.", "The magnetic order is undecided, since an order that lay near or below parallel spins in rougher runs has no final run on this structure.", "A distortion to a lower symmetry shifts atoms by up to 0.05 Å, which is averaged out in the structure that is given."]}, "run_times": {"this_property": ["r²SCAN single point (22 atoms, 32 k-points, spin-polarised, light settings): 76 s on 16 vCPUs (Intel Xeon).", "r²SCAN single point with exchange couplings (22 atoms, 168 k-points, spin-polarised): 91 min on 32 vCPUs (Intel Xeon).", "UppASD, classical Heisenberg Monte Carlo temperature scan with the model's ground state and spin waves (6 spins and 396 couplings per cell, supercells of some thousands of spins): 22 s on 16 vCPUs (AMD EPYC).", "Together these used 49 vCPU-hours."]}}